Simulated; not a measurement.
{"formula": "NaI3O8", "space_group": "P-4", "property": "point defect", "of": {"defect": "Na vacancy", "site": ["Na", "1c", 0.5, 0.5, 0]}, "method": {"name": "HSE06 supercell at one k-point, with the atoms held where r²SCAN left them after a search in PBEsol, and corrected for its size", "program": "VASP 6.6.1, with our DFT code for the band gap and the permittivities, and pydefect 0.10.1 for the correction"}, "notes": ["Each charge's spin was chosen at a k-point that splits degenerate levels, and in PBEsol unless another came close there, so a higher one may be the true one. Only the nearest neighbours are listed, so longer bonds may be left out.", "The remaining notes are on the crystal's structure and ground state.", "The gap in r²SCAN is typically 20 to 30% too narrow, by our tests."], "caution": "Some of these results are doubtful; see the notes after them.", "values": {"host_band_gap_eV": 4.65, "stable_charges": [3, -1], "transition_levels": [{"charges": "+3/-1", "above_valence_band_eV": 1.45, "below_conduction_band_eV": 3.2}]}, "structure": {"cell": {"a": 8.15, "c": 5.766}, "sites": [["Na", "1a", 0, 0, 0], ["Na", "1c", 0.5, 0.5, 0], ["I", "2g", 0, 0.5, 0.1059], ["I", "4h", 0.23, 0.2482, 0.613], ["O", "4h", 0.0133, 0.2257, 0.6583], ["O", "4h", 0.0891, 0.7343, 0.1412], ["O", "4h", 0.1675, 0.4472, 0.3017], ["O", "4h", 0.2682, 0.4272, 0.7873]], "relaxed_in": "r²SCAN", "starting_structure": "a calculated one from the Materials Project"}, "ground_state": {"method": "r²SCAN", "program": "our DFT code", "energy_above_hull_meV_per_atom": 0, "magnetic_order": "none"}, "notes_on_the_results": {"notes": ["Charges from +3 to −1 were calculated, in a supercell of 48 atoms whose images lie 10.0 Å apart. There, at one mean-value k-point, away from Γ, VASP relaxed 16 defect structures with PBEsol, and then, with r²SCAN, the best at each charge that the defect held. A relaxation stops, often at its first step in the second functional, once it is predicted to gain under 4 meV more in the first or 8 meV in the second, and that gain is counted. One that runs out of steps may have up to 50 meV left. The size correction (after Kumagai and Oba) uses a static permittivity of 7.1 to 17.6 by axis. Of two sites it is on the one that is lowest at a charge of −1, by 0.23 eV in PBEsol. Its other charges were started only there, and on another site its levels may differ.", "VASP then ran HSE06 on six of the defect's structures and on the perfect cell, with the atoms held. Those are the states that were stable in r²SCAN or might become so, and the hybrid hasn't tested any other charge. The valence-band top is the perfect cell's highest level, moved by r²SCAN's step from its k-point to the true top, and the gap of 4.6 eV is HSE06's by our DFT code. These values leave out spin–orbit coupling, which narrows the ground state's gap by 0.09 eV.", "As the Fermi level rises through the gap, the defect's charge goes from +3 to −1. (+3/−1) lies 1.45 eV above the valence-band top and 3.20 eV below the conduction-band bottom. It takes more than one electron at once (negative U), and there the charge +2 lies 0.61 eV higher, +1 lies 1.59 eV higher and 0 lies 0.84 eV higher.", "Counting from the valence-band top, the study from r²SCAN's energies, in the same gap, has (+3/−1) at 1.44 eV.", "At a charge of −1, its 4 nearest O (at first 2.33 Å away) move about 0.15 Å outwards. At a charge of +3, with two unpaired electrons and 99% of the atoms' spin on two O, one O atom nearby moves 1.4 Å towards the site, and then has 1 O at 1.22 Å, while 2 other O atoms move 0.8 to 1.2 Å.", "At a charge of +3, HSE06 leaves a force of 1.4 eV/Å, net of any in the perfect cell, on an atom, so that state might gain up to some tenths of an eV by relaxing.", "At a charge of +3, 0 and −1 at least one starting structure didn't settle, or rearranged the whole cell, and is left out.", "HSE06 often makes so wide a gap too narrow, by a few tenths of an eV or, in the widest, by over 2 eV, so levels may lie further from one edge or both than is given, and one just inside the true gap may be missed."], "on_the_method": {"known_error": "This sort of defect wasn't checked systematically, but donors' levels deeper than 0.1 eV were 0.3 eV from measured ones on average, and anion vacancies' 0.5 eV."}}, "run_times": {"this_property": ["Our DFT code, r²SCAN single point (24 atoms, 24 k-points): 20 s on 4 vCPUs (Intel Xeon).", "Our DFT code, HSE06 single point with band energies (24 atoms, 16 k-points, bands at 2 k-points): 1.9 min on 16 vCPUs (AMD EPYC).", "Our DFT code, r²SCAN single point with band energies (24 atoms, 54 k-points, bands at 4 k-points): 25 s on 4 vCPUs (AMD EPYC).", "Our DFT code, r²SCAN DFPT Γ-point phonons, permittivity and Born charges with their ground state (24 atoms, 24 k-points, 96-point k-mesh for the field's response in a reduced basis): 22 min on 16 vCPUs (Intel Xeon).", "pydefect, finite-size charge corrections, 24 runs: 2 to 4 s each on 4 vCPUs, summing to 58 s.", "Its runs, timed or not, include those on the perfect crystal, and the semilocal search for the defect's structures."]}}